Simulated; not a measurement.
{"formula": "MnRu3", "space_group": "Imm2", "property": "plasma frequency and Fermi velocity", "method": {"name": "r²SCAN", "program": "The DFT code and BoltzTraP2 26.3.1", "known_error": "In our tests on 28 metals, its plasma frequencies missed the measured ones by 13% in the median and were mostly too high, most of all in the magnets Fe and FeSn, at 1.7 and 2.6 times the measured."}, "notes": ["BoltzTraP2 interpolated the bands from 4227 irreducible k-points. The sums over the Fermi surface are at 300 K, without spin–orbit coupling, averaged over magnetic domains. The plasma frequency is Drude's, unscreened. All electrons are taken to have one mean free path λ, which isn't calculated. Correlations that make electrons heavier are left out.", "These are the figures of the magnetic order that is given, and can change much with that order.", "The remaining notes are on the crystal's structure and ground state.", "r²SCAN can give a metal moments that are too large, or that the real one lacks, and can choose the wrong order."], "caution": "The crystal's structure or ground state is in some doubt; see the notes after the results.", "structure": {"cell": {"a": 2.707, "b": 8.554, "c": 4.631}, "sites": [["Mn", "2a", 0, 0, 0], ["Ru", "2b", 0, 0.5, -0.0028], ["Ru", "4d", 0, 0.2484, 0.6638]], "relaxed_in": "r²SCAN", "starting_structure": "a calculated one from the Alexandria database"}, "values": {"plasma_frequency_eV": 4.61, "rms_fermi_velocity_1e5_m_per_s": 3.76, "resistivity_times_mean_free_path_1e-16_ohm_m2": 9.46, "lowest_plasma_frequency_eV": 3.41, "highest_plasma_frequency_eV": 5.14, "resistivity_times_mean_free_path_along_best_axis_1e-16_ohm_m2": 7.97, "resistivity_times_mean_free_path_along_worst_axis_1e-16_ohm_m2": 15.1}, "ground_state": {"method": "r²SCAN", "program": "dft", "energy_above_hull_meV_per_atom": 36, "magnetic_order": "antiferromagnetic"}, "notes_on_the_results": {"notes": ["The plasma frequency is 5.14 eV along a, 5.08 along c and 3.41 along b, with a root mean square of 4.61. On their own k-mesh, these sums have 0.77 states per eV and atom at the Fermi level.", "The resistivity times λ is 7.97 × 10⁻¹⁶ Ω m² along c, 7.98 along a and 15.1 along b, with a harmonic mean of 9.46.", "The remaining notes are on the crystal's structure and ground state.", "In its magnetic order, a distortion shifts atoms by up to 0.02 Å, which is averaged out in the structure that is given."]}, "run_times": {"this_property": ["r²SCAN single point with band energies, 15 runs (8 atoms, 900 k-points, spin-polarised): from 46 s (bands at 486 k-points) to 93 s (bands at 604 k-points) on 16 vCPUs (Intel Xeon), summing to 16 min.", "BoltzTraP2, band interpolation and Boltzmann transport, 3 runs (8 atoms, 18 bands): from 14 s (205 irreducible k-points) to 39 s (1,459 irreducible k-points) on 4 vCPUs (AMD EPYC), summing to 73 s.", "BoltzTraP2, band interpolation and Boltzmann transport (8 atoms, 18 bands, 4,227 irreducible k-points): 61 s on 32 vCPUs (AMD EPYC).", "Together these used 4.8 vCPU-hours."]}}